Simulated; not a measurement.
{"property": "adsorption energy", "adsorbate": "EtOH", "adsorbate_name": "ethanol", "adsorbate_formula": "C2H6O", "surface": "bare α-Al₂O₃(0001)", "series": ["Adsorption of water and the alcohols, ROH, on bare α-Al₂O₃(0001), changing the group R", "Adsorption of ethyl compounds, EtX, on bare α-Al₂O₃(0001), changing the head group X", "Adsorption of EtOH on bare oxides, changing the oxide", "Adsorption of EtOH on bare Al₂O₃, changing its form and face", "Adsorption of EtOH on α-Al₂O₃(0001), changing how the surface is ended"], "definition": "The energy of the slab with one adsorbate, less those of the relaxed clean slab and the free adsorbate, so that a negative one means binding. It has no zero-point, thermal or spin–orbit term.", "method": "Plane-wave PAW DFT, with a dipole correction and Gaussian smearing of 0.01 eV, extrapolated to none. r²SCAN+rVV10 relaxed the slabs at a cutoff of 570 eV with the Γ point. rev-vdW-DF2, RPBE-D3, HSE06-D3 and ωB97M-V are self-consistent single points on those structures, at 510 eV (570 for ωB97M-V). D3 is the dftd3 library's, with zero damping for RPBE and Becke–Johnson damping for HSE06. The free adsorbate is in a box, at Γ, relaxed from a conformer that the learned potential OrbMol chose. The DFT code's cutoffs are the middle of a smooth edge, and its single points have its search for lower electronic states. The slab's runs have no spin, and that with the adsorbate was tested for a magnetic state.", "slab": "The slab was cut from the bulk crystal, with 4 Al–O₃–Al layers, of which the lowest is held. Its back is bare and relaxed. Its cell has 56 Al and 84 O, and one adsorbate on one side, which is 0.73 per nm².", "search": "The learned potential PET-MAD with D3 proposed poses from 80 starts and 48 further moves. DFT took a few steps in 10 trials, and went on to relax 4. The search was for the whole molecule, and didn't look for its reactions, whose products may lie much lower. Starts were put in contact, so a barrier may lie between the gas and a structure here.", "known_errors": "Against 25 measured energies of small molecules on bare MgO, TiO₂ and ZnO, r²SCAN+rVV10 passed our check. It missed them by 0.12 eV on average (20% of their mean), always binding too strongly, and changes between like cases by 0.08 eV (23%). The other methods' errors in the energies were 9% in rev-vdW-DF2, 17% in RPBE-D3, 24% in HSE06-D3 and 19% in ωB97M-V. In 76 adsorptions of molecules on silicon and, less often, its oxide and nitride, mostly weak ones, the mean differences from our values corrected to CCSD(T) were 8% (0.05 eV) for r²SCAN+rVV10, 10% for rev-vdW-DF2, 12% for ωB97M-V, 15% for RPBE-D3 and 17% for HSE06-D3. In 70 random cases, two searches that were at least as thorough as this one differed by over 0.05 eV in five (by up to 1.2 eV, or about 50%), and in a sixth only one of them found a minimum with the molecule whole. So a lower structure is missed in a few per cent or more. In 25 cases, 1.3 to 2 times the area moved the energy by 0.02 eV on average (1%), and 0.19 at most. In 27 cases on nine crystalline faces, a slab half as thick again moved it by 0.01 eV on average (1%) and 0.08 at most, but on rutile TiO₂(110) the thickness moved it by up to 0.3 eV (12%).", "adsorption_energy_eV": {"r²SCAN+rVV10": -1.76, "rev-vdW-DF2": -1.59, "RPBE-D3": -1.53, "HSE06-D3": -1.76, "ωB97M-V": -1.76}, "agreement": "The 5 functionals agree on the sign. They span 0.23 eV, or 13% of r²SCAN+rVV10's value.", "log10_of_the_desorption_rate_per_s": {"about": "Only an estimate, which takes the binding energy for the barrier. Its prefactor of 1e16 per second is assumed, and could be off by two or three powers of ten. Each 0.1 eV of error in the energy is about another, and r²SCAN+rVV10 mostly binds too strongly, so the true rate is probably higher, and may lie outside the range. A reaction may come first.", "150 °C": {"r²SCAN+rVV10": -5, "range_over_the_functionals": [-5, -2]}, "300 °C": {"r²SCAN+rVV10": 1, "range_over_the_functionals": [1, 3]}}, "in_r²SCAN+rVV10": {"geometry": {"about": "A bond here is a distance within 0.4 Å of the sum of two covalent radii, or 0.3 Å with H.", "binding": "Its O is bonded to 1 Al of the surface.", "bonds_to_the_surface": {"adsorbate O (which had bonds to 1 C and 1 H) to surface Al (which had bonds to 3 O)": {"ang": [1.9], "bond_index_ICOBI": [0.39]}}, "height_of_its_lowest_O_over_the_outermost_Al_and_O_ang": 2.23, "its_most_changed_bonds_free_and_adsorbed_ang": {"C–O": [[1.426, 1.473]], "O–H": [[0.96, 0.971]]}, "angles_free_and_adsorbed_deg": {"at its bonded O": [[108.3], [109.7]]}, "largest_move_in_the_slab_but_for_H_ang": {"Al": 0.3}, "shortest_distance_to_its_periodic_images_ang": 8.86}, "parts_of_the_energy_eV": {"straining_the_slab": 0.29, "straining_the_adsorbate": 0.05, "joining_the_two_in_those_shapes": -2.1}, "rVV10's_term_within_the_whole_eV": -0.24, "bader_charges_e": {"net_on_the_adsorbate's_atoms": 0.0, "at_its_closest_bonds_before_and_after": {"adsorbate O (which had bonds to 1 C and 1 H)": [-1.11, -1.24], "surface Al (which had bonds to 3 O)": [2.55, 2.58]}}, "dipole_of_the_free_adsorbate_debye": 1.54, "shift_of_the_vacuum_level_on_adsorption_eV": -0.53, "structure": {"about": "In Å, from the slab's nearest atom, with z along the outward normal.", "cell_ang": [[12.576, 0.0, 0.0], [-6.288, 10.891, 0.0], [0.0, 0.0, 28.0]], "adsorbate": ["C 0.69 1.93 2.68", "C -0.67 1.31 2.53", "O -0.52 0.02 1.83", "H 1.12 2.14 1.70", "H 1.35 1.28 3.25", "H 0.59 2.88 3.21", "H -1.14 1.08 3.49", "H -1.34 1.93 1.93", "H -1.38 -0.41 1.75"], "nearest_atoms_of_the_slab": ["Al 0.00 0.00 0.00", "O -1.27 -1.06 -0.47", "O 2.30 2.04 -0.43", "O -0.25 1.63 -0.48", "O 0.68 4.06 -0.44", "O -2.89 0.96 -0.41", "O -2.18 3.58 -0.43", "O 1.55 -0.58 -0.44", "Al -1.77 2.05 -1.31", "Al 0.90 2.57 -1.59", "Al 3.61 3.11 -0.35", "O -3.86 -1.45 -0.43", "Al -2.66 -0.52 -1.59", "Al -0.89 4.67 -0.37", "Al 2.68 0.51 -1.30", "Al -0.88 -2.58 -1.31"]}}, "orbital_levels_from_the_vacuum_eV": {"about": "A thin slab's edges differ from a thick crystal's, and may be those of either face. An empty level within 1.2 eV of the vacuum is left out.", "r²SCAN+rVV10": {"clean_slab_over_the_whole_zone": {"highest_filled": -6.63, "lowest_empty": -1.29}, "free_adsorbate": {"highest_filled": -6.51}, "with_the_adsorbate_on_the_mesh": {"highest_filled": -6.08, "shares_of_those_on_the_adsorbate": [0.0]}}, "HSE06": {"clean_slab_over_the_whole_zone": {"highest_filled": -7.37}, "free_adsorbate": {"highest_filled": -7.46}, "with_the_adsorbate_on_the_mesh": {"highest_filled": -6.82, "shares_of_those_on_the_adsorbate": [0.0]}}}, "runs_below": "They are those on the slab with its adsorbate, and any that ran out of memory. The references' had like inputs, and are left out with their warnings. The first steps were stopped after six on purpose, which the DFT code can call a failure.", "run_times": ["search for poses with the learned potential PET-MAD-S 1.6.0 and D3 (149 atoms): 1,980 s on 16 vCPUs (AMD EPYC).", "r²SCAN+rVV10 first steps from several poses in the DFT code, 3 runs (149 atoms): 198 to 534 s each on 8 vCPUs (AMD EPYC).", "r²SCAN+rVV10 relaxation, 3 runs (149 atoms): 147 to 219 s each on 8 vCPUs (AMD EPYC).", "r²SCAN+rVV10 single point, 2 runs (149 atoms): 181 to 238 s each on 8 vCPUs (AMD EPYC).", "rev-vdW-DF2 and RPBE single points (149 atoms): 48 s on 8 vCPUs (AMD EPYC).", "HSE06 single point (149 atoms): 19 s on one H200.", "ωB97M-V single point (149 atoms): 24 s on one H200."]}